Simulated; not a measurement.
{"formula": "AuI2", "space_group": "C2/m", "property": "relaxed structure and formation energy", "method": {"name": "r²SCAN+rVV10", "program": "our DFT code", "known_error": "On crystals of molecules or chains in our tests, it missed measured formation enthalpies by 0.07 eV per atom and volumes by 3% on average. Its competing phases and elements may have used any of our builds. Put on one zero, their energies agreed within 0.13 meV per atom in nine of ten, but about one magnetic run in fifty ended in another state."}, "notes": ["The values with spin–orbit coupling rest on a further run, with no atom moved. All the others leave it out. In our tests on six compounds, our DFT code and VASP differed by 0.01 eV per atom on average in the coupling's effect on the formation energy.", "The hull is built from a list of measured and predicted phases of these elements, in the same method. Most of those were relaxed by a learned potential and then loosely by DFT, which in a few left the potential's cell as it was.", "In our tests the cohesive energies of 22 transition metals missed by 0.4 eV per atom on average, and a compound carries its elements' errors in proportion.", "The states at the Fermi level are averaged over about 0.1 eV.", "The formation energy is relative to fcc Au and solid I₂."], "caution": "Some of these results are doubtful; see the notes after them.", "structure": {"cell": {"a": 8.004, "b": 3.971, "c": 7.449, "beta": 118.52}, "sites": [["Au", "2a", 0, 0, 0], ["I", "4i", 0.4866, 0, 0.7398]], "relaxed_in": "r²SCAN+rVV10", "before_relaxation": {"source": "a calculated one from the Open Quantum Materials Database", "space_group": "P-1", "cell": {"a": 4.025, "b": 4.993, "c": 7.121, "alpha": 94.13, "beta": 105.58, "gamma": 113.24}, "sites": [["Au", "1a", 0, 0, 0], ["I", "2i", 0.2549, 0.748, 0.7458]]}}, "values": {"formation_energy_eV_per_atom": -0.02, "energy_above_hull_meV_per_atom": 24, "cohesive_energy_eV_per_atom": 2.26, "band_gap_eV": 0.0, "states_at_fermi_level_per_eV_per_atom": 0.58, "unenhanced_sommerfeld_coefficient_mJ_per_K2_per_mol_of_atoms": 1.37, "density_g_per_cm3": 7.2, "volume_Å3_per_atom": 34.67, "magnetic_order": "none", "list_of_orders": [{"order": "parallel spins", "energy_meV_per_magnetic_atom": -2.8}, {"order": "no moments", "energy_meV_per_magnetic_atom": 0}], "formation_energy_with_spin_orbit_eV_per_atom": 0.0, "band_gap_with_spin_orbit_eV": 0.0, "states_at_fermi_level_with_spin_orbit_per_eV_per_atom": 0.6, "dimensions_of_bonding": 1, "is_polar": false, "nearest_neighbours_Å": {"Au–I": 2.74}, "neighbours": {"Au": "6 I (4 at 2.74 and 2 at 3.61 Å) [AuI₄ square]", "I": "3 Au (2 at 2.74 and 1 at 3.61 Å, the nearest two 93° apart)"}, "shortest_distances_of_other_pairs_Å": {"Au–Au": 3.97}, "lowest_mixture_of_other_formulas": [{"formula": "AuI3", "space_group": "P2_1/c", "share_of_atoms": 0.889, "formation_energy_eV_per_atom": -0.049, "structure_is_by_analogy": true}, {"formula": "Au", "share_of_atoms": 0.111}], "energy_above_that_mixture_meV_per_atom": 24}, "notes_on_the_results": {"notes": ["DFT reaches this structure both by itself and after a learned potential has taken the relaxation's first steps. No distortion of lower symmetry was looked for, except any that an order of spins or orbitals brings, so the crystal may be unstable against one.", "The crystal's relaxation began in space group P-1 with 3 atoms in the primitive cell, and ended within 0.03 Å of the higher symmetry of space group C2/m.", "Through its 6 I, Au shares edges with 6 Au.", "The strongest bonds, judged by their lengths, form chains, and the shortest contact between those is Au–I at 3.61 Å.", "Another structure of this formula, one built by analogy with a form of AuCl₂, in space group P-1, lies 10 meV per atom below the crystal. That structure has a formation energy of −0.030 eV per atom and 34.1 Å³ per atom, and is listed with 12 atoms in its primitive cell. On its own mesh of k-points, that structure's gap is 0.3 eV in r²SCAN+rVV10 (a full calculation, which looks between those k-points, may find it up to 1 eV narrower, or closed).", "This is the lowest state found from six collinear starts. The list's distances and energies, per Au, are from rougher runs with fewer k-points, on the structure relaxed from parallel spins. With the two compared states relaxed and with the full k-points, none of them keeps its moments.", "In our runs, under 1% of the halogen-rich crystals that began from a measured structure were metals without moments. So the real crystal may distort, split its valences or take moments, and have a gap, though HSE06 seldom opened one in such a metal's own structure."]}, "run_times": {"relaxation_and_ground_state": ["The learned potential PET-MAD, first guess at the structure, which DFT may not use (3 atoms): 16 s on 4 vCPUs (AMD EPYC).", "Our DFT code, r²SCAN+rVV10 single point, 12 runs: from 4 s (3 atoms, 168 k-points, light settings) to 39 s (6 atoms, 96 k-points, spin-polarised, light settings) on 4 vCPUs, summing to 2.2 min.", "Our DFT code, r²SCAN+rVV10 single point, 4 runs (6 atoms, spin-polarised, light settings): from 5 s to 8 s (both of those: 84 k-points) on 16 vCPUs (AMD EPYC), summing to 29 s.", "Our DFT code, r²SCAN+rVV10 relaxation, 4 runs (3 atoms): from 13 s (140 k-points, spin-polarised, 6 steps) to 39 s (420 k-points, spin-polarised, 7 steps) on 16 vCPUs (AMD EPYC), summing to 92 s.", "Our DFT code, r²SCAN+rVV10 relaxation, 3 runs (3 atoms): from 9 s (168 k-points, 4 steps) to 74 s (140 k-points, spin-polarised, 7 steps) on 4 vCPUs, summing to 1.9 min.", "Our DFT code, r²SCAN+rVV10 relaxation, 2 runs (3 atoms): 5 s (420 k-points, spin-polarised, 7 steps) and 6 s (2,210 k-points, 6 steps) on one H100 GPU.", "Our DFT code, r²SCAN+rVV10 single point with band energies (3 atoms, 480 k-points, bands at 1,129 k-points): 27 s on 16 vCPUs (Intel Xeon).", "Our DFT code, r²SCAN+rVV10 single point with density of states (3 atoms, 1,536 k-points): 13 s on 16 vCPUs (AMD EPYC).", "Our DFT code, r²SCAN+rVV10+SOC single point with density of states (3 atoms, 1,536 k-points): 39 s on 16 vCPUs (AMD EPYC).", "Together these used 71 vCPU-minutes and 11 s of an H100."]}}